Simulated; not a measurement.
{"material": "amorphous Ca₀.₅P₀.₅O₁.₅N₀.₁₇ on Ge", "family": "amorphous insulators on silicon, germanium and other cubic channels", "design": {"channel": "Ge", "host": "Ca", "guest": "P", "share": 0.5, "nitrogen": 0.1}, "what": "one periodic stack of amorphous Ca₀.₅P₀.₅O₁.₅N₀.₁₇ and Ge(001), with two interfaces", "formula": "Ca26Ge88N10O92P26", "method": "A stack is periodic, with two abrupt interfaces on Ge(001), and has no native oxide, interlayer, hydrogen or fixed charge. The insulator has just enough extra anions to take the electrons of the faces' cut bonds. The insulator was melted and quenched between the faces by the learned potential PET-MAD, with every mass set to 25 u, under restraints that keep the channel whole, its back bonds free of anions, the anions apart and the film unpolarised. Then r²SCAN relaxed it for up to about eight steps at one k-point, with the channel's inner planes held, and lined up the two sides by the potentials at their atoms. The insulator's edges are medians over 6 cells of the glass alone, which PET-MAD quenched and r²SCAN relaxed. They are from PBE0 with 1/ε∞ of exact exchange, in one snapshot of PET-MAD's zero-point and 300 K vibrations. The channel's edges are HSE06's at r²SCAN's lattice, with the valence edge raised as spin–orbit coupling raises r²SCAN's. The code is our DFT code, but for the channel's lattice and spin–orbit shift and the glass's ε∞, which are VASP's.", "check_against_measurements": {"summary": "This method failed its check, against internal photoemission from one group on 12 channels and photoemission from seven groups on silicon. Between channels, a change in the insulator's conduction edge over the channel's valence edge was 0.68 eV off (root mean square), where 0.5 was allowed and predicting no change gives 0.70. A change of insulator was 0.69 eV off for electrons, against 0.64, and 0.87 for holes, against 0.92. Without silica, both were about twice as far off as predicting no change. Against internal photoemission, the conduction edges of insulators other than silica lay 0.5 eV too low on silicon, on average, and 0.5 eV too high on germanium. Barriers for holes were 0.7 eV too high on average, and Al₂O₃'s and HfO₂'s on silicon 0.9 to 2.3 eV too high. Nine of the alloy channels weren't compared, SiGe among them. The channel's gap, which the barrier for electrons subtracts, is unchecked, as are the density, the permittivity and the bonds.", "properties": {}}, "caveats": ["The potential feels no long-range field, and it sets where the ions near the interface end up, and so the interface's dipole. Melting eight pairs again in r²SCAN moved their mean barriers by up to 0.7 eV, and the standard errors leave that out.", "A stack has a gap if r²SCAN gives it over 0.3 eV at its one k-point. The others are averaged in, and the mean is unsound if they are the majority.", "By our own rule, a cell is partly crystallised if its cations' strongest Bragg peak is over half a perfect crystal's. Glassy ones have 0.15 to 0.4 of it, and some lie between.", "The hybrid's gaps of these glasses can miss those of real films by about 2 eV either way. Silica's is 9.9 eV against a measured 8.9 (Afanas'ev and Stesmans, 2000)."], "this_stack": {"electron_barrier_ev": 3.8, "hole_barrier_ev": 3.246, "r2scan_gap_at_one_k_point_ev": 0.484}, "mean_of_all_stacks": {"electron_barrier_ev": 4.01, "hole_barrier_ev": 3.037, "percent_with_a_gap": 50.0}, "partly_crystallised": false, "strongest_bragg_peak_of_the_cations": 0.145, "mean_atom_of_the_channel_faces": {"bonds_to_insulator_anions": 2.0, "bonds_to_insulator_cations": 0.0, "bonds_along_the_face": 0.125, "share_with_under_four_bonds": 0.062}, "largest_force_left_ev_angstrom": 0.187, "quench_ps": 14.1, "structure_from_learned_potential": {"lattice_angstrom": [[11.361, 0.0, 0.0], [0.0, 11.361, 0.0], [0.0, 0.0, 35.574]], "sites_fractional": [["Ge", 0.9927, 0.9743, 0.3989], ["Ge", 0.2532, 0.2503, 0.3927], ["Ge", 0.959, 0.4828, 0.4049], ["Ge", 0.3114, 0.8031, 0.3916], ["Ge", 0.4763, 0.9667, 0.3971], ["Ge", 0.7691, 0.27, 0.3991], ["Ge", 0.5366, 0.5285, 0.4029], ["Ge", 0.7517, 0.7541, 0.4091], ["Ge", 0.1115, 0.3824, 0.3615], ["Ge", 0.3885, 0.1251, 0.3571], ["Ge", 0.1416, 0.8841, 0.3572], ["Ge", 0.3871, 0.6237, 0.3602], ["Ge", 0.6318, 0.3836, 0.3591], ["Ge", 0.877, 0.1219, 0.361], ["Ge", 0.6352, 0.871, 0.361], ["Ge", 0.8719, 0.6333, 0.3627], ["Ge", 0.9999, 0.2488, 0.3205], ["Ge", 0.2571, 0.0094, 0.3172], ["Ge", 0.0052, 0.7514, 0.3218], ["Ge", 0.2485, 0.5014, 0.3218], ["Ge", 0.5084, 0.2567, 0.3194], ["Ge", 0.751, 0.0015, 0.3205], ["Ge", 0.5071, 0.7505, 0.3196], ["Ge", 0.7562, 0.507, 0.3197], ["Ge", 0.125, 0.125, 0.2794], ["Ge", 0.375, 0.375, 0.2794], ["Ge", 0.125, 0.625, 0.2794], ["Ge", 0.375, 0.875, 0.2794], ["Ge", 0.625, 0.125, 0.2794], ["Ge", 0.875, 0.375, 0.2794], ["Ge", 0.625, 0.625, 0.2794], ["Ge", 0.875, 0.875, 0.2794], ["Ge", 0.0, 0.0, 0.2395], ["Ge", 0.25, 0.25, 0.2395], ["Ge", 0.0, 0.5, 0.2395], ["Ge", 0.25, 0.75, 0.2395], ["Ge", 0.5, 0.0, 0.2395], ["Ge", 0.75, 0.25, 0.2395], ["Ge", 0.5, 0.5, 0.2395], ["Ge", 0.75, 0.75, 0.2395], ["Ge", 0.125, 0.375, 0.1996], ["Ge", 0.375, 0.125, 0.1996], ["Ge", 0.125, 0.875, 0.1996], ["Ge", 0.375, 0.625, 0.1996], ["Ge", 0.625, 0.375, 0.1996], ["Ge", 0.875, 0.125, 0.1996], ["Ge", 0.625, 0.875, 0.1996], ["Ge", 0.875, 0.625, 0.1996], ["Ge", 0.0, 0.25, 0.1597], ["Ge", 0.25, 0.0, 0.1597], ["Ge", 0.0, 0.75, 0.1597], ["Ge", 0.25, 0.5, 0.1597], ["Ge", 0.5, 0.25, 0.1597], ["Ge", 0.75, 0.0, 0.1597], ["Ge", 0.5, 0.75, 0.1597], ["Ge", 0.75, 0.5, 0.1597], ["Ge", 0.125, 0.125, 0.1198], ["Ge", 0.375, 0.375, 0.1198], ["Ge", 0.125, 0.625, 0.1198], ["Ge", 0.375, 0.875, 0.1198], ["Ge", 0.625, 0.125, 0.1198], ["Ge", 0.875, 0.375, 0.1198], ["Ge", 0.625, 0.625, 0.1198], ["Ge", 0.875, 0.875, 0.1198], ["Ge", 0.0042, 0.9958, 0.0812], ["Ge", 0.2503, 0.253, 0.0791], ["Ge", 0.9952, 0.5005, 0.0761], ["Ge", 0.2567, 0.7473, 0.0794], ["Ge", 0.4928, 0.0052, 0.0782], ["Ge", 0.742, 0.2604, 0.081], ["Ge", 0.493, 0.5053, 0.0792], ["Ge", 0.7584, 0.7457, 0.0782], ["Ge", 0.1212, 0.367, 0.0372], ["Ge", 0.3643, 0.1309, 0.0358], ["Ge", 0.1348, 0.8755, 0.0414], ["Ge", 0.363, 0.6162, 0.0356], ["Ge", 0.6079, 0.373, 0.0394], ["Ge", 0.8713, 0.1277, 0.048], ["Ge", 0.6252, 0.8738, 0.0424], ["Ge", 0.8869, 0.636, 0.0313], ["Ge", 0.0044, 0.208, 0.002], ["Ge", 0.2217, 0.0157, 0.9949], ["Ge", 0.0521, 0.7505, 0.9919], ["Ge", 0.2103, 0.5035, 0.9904], ["Ge", 0.5302, 0.2096, 0.9924], ["Ge", 0.7682, 0.9918, 0.0088], ["Ge", 0.5157, 0.7422, 0.0011], ["Ge", 0.7152, 0.5273, 0.0018], ["P", 0.1192, 0.2599, 0.8283], ["P", 0.9835, 0.3394, 0.6843], ["Ca", 0.9165, 0.4043, 0.5911], ["O", 0.1442, 0.9322, 0.8181], ["P", 0.8815, 0.1484, 0.5549], ["P", 0.2646, 0.6643, 0.6958], ["N", 0.5397, 0.3541, 0.7441], ["O", 0.0041, 0.4012, 0.8981], ["O", 0.4863, 0.2282, 0.4385], ["O", 0.9825, 0.6955, 0.5304], ["O", 0.0084, 0.5464, 0.4469], ["Ca", 0.9627, 0.2104, 0.8977], ["Ca", 0.9585, 0.3762, 0.4847], ["O", 0.6164, 0.4774, 0.8044], ["Ca", 0.5652, 0.6749, 0.9107], ["P", 0.9279, 0.4137, 0.8007], ["O", 0.9245, 0.8414, 0.4104], ["O", 0.5725, 0.4448, 0.6593], ["O", 0.7395, 0.6686, 0.8818], ["O", 0.9086, 0.2631, 0.9629], ["Ca", 0.9933, 0.7372, 0.4657], ["O", 0.1297, 0.1888, 0.8646], ["N", 0.0455, 0.8454, 0.951], ["Ca", 0.3068, 0.1084, 0.8914], ["O", 0.344, 0.5898, 0.8065], ["Ca", 0.8242, 0.4923, 0.8909], ["O", 0.34, 0.3825, 0.6291], ["O", 0.7597, 0.7738, 0.4575], ["N", 0.3118, 0.9988, 0.9536], ["O", 0.9034, 0.2684, 0.537], ["O", 0.746, 0.1337, 0.7465], ["O", 0.6143, 0.6607, 0.4092], ["O", 0.3123, 0.6359, 0.657], ["P", 0.8611, 0.853, 0.7544], ["O", 0.4064, 0.4646, 0.568], ["Ca", 0.9203, 0.7779, 0.8967], ["P", 0.0723, 0.5033, 0.916], ["Ca", 0.4021, 0.1587, 0.7782], ["N", 0.3435, 0.8167, 0.8131], ["P", 0.0361, 0.0078, 0.6014], ["O", 0.7604, 0.4341, 0.9601], ["O", 0.1019, 0.4521, 0.9565], ["O", 0.4805, 0.9608, 0.5427], ["P", 0.6392, 0.3647, 0.633], ["O", 0.3882, 0.8112, 0.4833], ["Ca", 0.567, 0.1439, 0.5576], ["P", 0.5823, 0.1371, 0.4543], ["P", 0.7776, 0.2981, 0.9528], ["O", 0.0242, 0.484, 0.7804], ["Ca", 0.3522, 0.642, 0.5979], ["N", 0.8515, 0.9451, 0.9712], ["O", 0.6986, 0.2189, 0.9768], ["O", 0.3208, 0.7788, 0.7118], ["O", 0.7734, 0.159, 0.5807], ["O", 0.9871, 0.7911, 0.8382], ["O", 0.987, 0.3194, 0.8301], ["O", 0.1024, 0.3325, 0.7101], ["O", 0.1751, 0.6557, 0.9823], ["O", 0.4688, 0.4842, 0.9158], ["P", 0.4056, 0.3554, 0.5929], ["O", 0.0906, 0.9346, 0.5702], ["Ca", 0.1924, 0.2267, 0.6219], ["Ca", 0.4553, 0.8463, 0.7511], ["O", 0.2125, 0.1297, 0.4228], ["Ca", 0.1392, 0.89, 0.7213], ["O", 0.0793, 0.2359, 0.4678], ["P", 0.407, 0.3811, 0.9348], ["P", 0.4165, 0.6986, 0.819], ["O", 0.8799, 0.0387, 0.5314], ["O", 0.4767, 0.9924, 0.9076], ["O", 0.0929, 0.7648, 0.7741], ["O", 0.9788, 0.6024, 0.919], ["Ca", 0.5865, 0.8474, 0.4861], ["N", 0.5422, 0.0082, 0.4417], ["O", 0.2775, 0.2772, 0.7447], ["O", 0.9989, 0.1379, 0.5831], ["Ca", 0.4022, 0.4076, 0.6908], ["O", 0.2354, 0.7527, 0.4328], ["Ca", 0.7141, 0.649, 0.8176], ["O", 0.861, 0.3367, 0.7729], ["O", 0.9229, 0.4532, 0.6956], ["O", 0.4523, 0.6729, 0.8598], ["O", 0.9647, 0.0177, 0.9136], ["O", 0.6048, 0.9789, 0.5997], ["Ca", 0.8759, 0.8498, 0.5574], ["P", 0.1325, 0.1178, 0.4594], ["O", 0.183, 0.5402, 0.8961], ["N", 0.9453, 0.9339, 0.7813], ["O", 0.1132, 0.1862, 0.7935], ["O", 0.037, 0.0248, 0.4455], ["O", 0.1204, 0.0434, 0.6322], ["N", 0.8652, 0.3675, 0.4234], ["P", 0.6715, 0.029, 0.7348], ["N", 0.0701, 0.075, 0.9774], ["Ca", 0.9522, 0.1459, 0.7575], ["Ca", 0.2251, 0.4678, 0.7733], ["O", 0.0505, 0.4804, 0.5337], ["O", 0.131, 0.6907, 0.6966], ["P", 0.45, 0.9714, 0.9485], ["O", 0.4775, 0.7917, 0.5881], ["Ca", 0.7473, 0.0626, 0.6381], ["O", 0.8527, 0.4912, 0.8258], ["O", 0.7711, 0.2862, 0.9105], ["O", 0.2079, 0.3596, 0.8268], ["P", 0.2785, 0.7369, 0.4753], ["P", 0.9815, 0.972, 0.9538], ["O", 0.2923, 0.9727, 0.7655], ["Ca", 0.9797, 0.6277, 0.7322], ["O", 0.5488, 0.0289, 0.7531], ["O", 0.2972, 0.6076, 0.4819], ["O", 0.7323, 0.9124, 0.7534], ["O", 0.2717, 0.2225, 0.6786], ["O", 0.3301, 0.0417, 0.8302], ["O", 0.6625, 0.8357, 0.5486], ["O", 0.598, 0.1489, 0.496], ["O", 0.5004, 0.2924, 0.9506], ["O", 0.9171, 0.9555, 0.6136], ["O", 0.0251, 0.3337, 0.6433], ["P", 0.4271, 0.3535, 0.4516], ["P", 0.5561, 0.887, 0.5715], ["O", 0.3272, 0.3599, 0.4202], ["O", 0.3543, 0.2452, 0.5745], ["P", 0.5364, 0.3923, 0.7854], ["O", 0.13, 0.1125, 0.7212], ["O", 0.9184, 0.8416, 0.7159], ["O", 0.8332, 0.7293, 0.7697], ["O", 0.7322, 0.4215, 0.6092], ["O", 0.5402, 0.3143, 0.6016], ["O", 0.3336, 0.3123, 0.9065], ["O", 0.2924, 0.555, 0.7208], ["O", 0.619, 0.6372, 0.9781], ["O", 0.6672, 0.007, 0.6932], ["O", 0.5283, 0.7144, 0.7942], ["O", 0.5348, 0.0486, 0.9747], ["O", 0.183, 0.6299, 0.5613], ["O", 0.174, 0.7912, 0.4963], ["O", 0.3737, 0.3354, 0.4896], ["O", 0.4491, 0.3337, 0.8121], ["Ca", 0.2612, 0.467, 0.5205], ["Ca", 0.734, 0.3214, 0.7184], ["P", 0.2819, 0.9372, 0.8076], ["O", 0.6805, 0.2546, 0.6541], ["P", 0.0385, 0.847, 0.8037], ["P", 0.1978, 0.2248, 0.7141], ["O", 0.9104, 0.2327, 0.6958], ["O", 0.9819, 0.5884, 0.5913], ["O", 0.3374, 0.4257, 0.9699], ["O", 0.2035, 0.0641, 0.4904], ["Ca", 0.2682, 0.9331, 0.53], ["N", 0.5141, 0.4593, 0.4468], ["Ca", 0.3375, 0.4774, 0.8622], ["O", 0.6999, 0.1768, 0.4347], ["O", 0.4865, 0.8346, 0.958], ["P", 0.0505, 0.6038, 0.5548]]}, "structure_after_r2scan": {"lattice_angstrom": [[11.361, 0.0, 0.0], [0.0, 11.361, 0.0], [0.0, 0.0, 35.574]], "sites_fractional": [["Ge", 0.9821, 0.9752, 0.4007], ["Ge", 0.2489, 0.2522, 0.3953], ["Ge", 0.9515, 0.4749, 0.4046], ["Ge", 0.3043, 0.7943, 0.3931], ["Ge", 0.4642, 0.9667, 0.3983], ["Ge", 0.7601, 0.2599, 0.3966], ["Ge", 0.5322, 0.5238, 0.4023], ["Ge", 0.7451, 0.7606, 0.4105], ["Ge", 0.1102, 0.3807, 0.3618], ["Ge", 0.3798, 0.125, 0.358], ["Ge", 0.1346, 0.8804, 0.3599], ["Ge", 0.3848, 0.6236, 0.3596], ["Ge", 0.6232, 0.3779, 0.3585], ["Ge", 0.8736, 0.1172, 0.3596], ["Ge", 0.6261, 0.8747, 0.3615], ["Ge", 0.8674, 0.6319, 0.3626], ["Ge", 0.9983, 0.2475, 0.3206], ["Ge", 0.2507, 0.0052, 0.3186], ["Ge", 0.0023, 0.7501, 0.3219], ["Ge", 0.2479, 0.5008, 0.3218], ["Ge", 0.5028, 0.2517, 0.3191], ["Ge", 0.7471, 0.9978, 0.3199], ["Ge", 0.5061, 0.749, 0.3198], ["Ge", 0.7515, 0.5034, 0.3205], ["Ge", 0.125, 0.125, 0.2794], ["Ge", 0.375, 0.375, 0.2794], ["Ge", 0.125, 0.625, 0.2794], ["Ge", 0.375, 0.875, 0.2794], ["Ge", 0.625, 0.125, 0.2794], ["Ge", 0.875, 0.375, 0.2794], ["Ge", 0.625, 0.625, 0.2794], ["Ge", 0.875, 0.875, 0.2794], ["Ge", 0.0, 0.0, 0.2395], ["Ge", 0.25, 0.25, 0.2395], ["Ge", 0.0, 0.5, 0.2395], ["Ge", 0.25, 0.75, 0.2395], ["Ge", 0.5, 0.0, 0.2395], ["Ge", 0.75, 0.25, 0.2395], ["Ge", 0.5, 0.5, 0.2395], ["Ge", 0.75, 0.75, 0.2395], ["Ge", 0.125, 0.375, 0.1996], ["Ge", 0.375, 0.125, 0.1996], ["Ge", 0.125, 0.875, 0.1996], ["Ge", 0.375, 0.625, 0.1996], ["Ge", 0.625, 0.375, 0.1996], ["Ge", 0.875, 0.125, 0.1996], ["Ge", 0.625, 0.875, 0.1996], ["Ge", 0.875, 0.625, 0.1996], ["Ge", 0.0, 0.25, 0.1597], ["Ge", 0.25, 0.0, 0.1597], ["Ge", 0.0, 0.75, 0.1597], ["Ge", 0.25, 0.5, 0.1597], ["Ge", 0.5, 0.25, 0.1597], ["Ge", 0.75, 0.0, 0.1597], ["Ge", 0.5, 0.75, 0.1597], ["Ge", 0.75, 0.5, 0.1597], ["Ge", 0.125, 0.125, 0.1198], ["Ge", 0.375, 0.375, 0.1198], ["Ge", 0.125, 0.625, 0.1198], ["Ge", 0.375, 0.875, 0.1198], ["Ge", 0.625, 0.125, 0.1198], ["Ge", 0.875, 0.375, 0.1198], ["Ge", 0.625, 0.625, 0.1198], ["Ge", 0.875, 0.875, 0.1198], ["Ge", 0.0046, 0.9951, 0.0818], ["Ge", 0.2507, 0.2526, 0.0793], ["Ge", 0.9948, 0.4991, 0.0765], ["Ge", 0.2572, 0.7451, 0.0796], ["Ge", 0.4936, 0.0037, 0.0785], ["Ge", 0.7428, 0.2591, 0.0813], ["Ge", 0.4944, 0.5024, 0.0791], ["Ge", 0.7572, 0.7466, 0.0783], ["Ge", 0.1189, 0.3641, 0.0375], ["Ge", 0.3635, 0.1265, 0.0365], ["Ge", 0.134, 0.8736, 0.0423], ["Ge", 0.3623, 0.612, 0.0353], ["Ge", 0.6072, 0.3674, 0.0392], ["Ge", 0.8706, 0.125, 0.0484], ["Ge", 0.6252, 0.8741, 0.0414], ["Ge", 0.8842, 0.6337, 0.0315], ["Ge", 0.0036, 0.2028, 0.0028], ["Ge", 0.2214, 0.0107, 0.9959], ["Ge", 0.0492, 0.7485, 0.9938], ["Ge", 0.2096, 0.499, 0.9918], ["Ge", 0.5265, 0.2028, 0.9927], ["Ge", 0.7698, 0.9906, 0.0081], ["Ge", 0.5153, 0.7369, 0.0024], ["Ge", 0.7139, 0.5198, 0.0031], ["P", 0.1046, 0.2582, 0.8228], ["P", 0.9543, 0.2908, 0.6807], ["Ca", 0.8709, 0.3693, 0.5881], ["O", 0.1286, 0.9086, 0.8212], ["P", 0.8154, 0.13, 0.547], ["P", 0.2358, 0.6262, 0.6992], ["N", 0.5139, 0.297, 0.749], ["O", 0.0018, 0.3937, 0.8985], ["O", 0.4845, 0.2359, 0.437], ["O", 0.9377, 0.6645, 0.5297], ["O", 0.9878, 0.5364, 0.4481], ["Ca", 0.9616, 0.205, 0.8952], ["Ca", 0.9272, 0.3625, 0.4835], ["O", 0.5858, 0.4549, 0.8012], ["Ca", 0.5539, 0.6583, 0.9127], ["P", 0.8924, 0.3906, 0.8001], ["O", 0.9044, 0.8488, 0.4151], ["O", 0.5404, 0.4148, 0.6656], ["O", 0.7288, 0.6517, 0.8854], ["O", 0.9075, 0.2564, 0.9636], ["Ca", 0.9642, 0.7208, 0.4675], ["O", 0.1303, 0.1967, 0.8601], ["N", 0.04, 0.8403, 0.9524], ["Ca", 0.2992, 0.0943, 0.8909], ["O", 0.3313, 0.5755, 0.8108], ["Ca", 0.8199, 0.4801, 0.8926], ["O", 0.3044, 0.3479, 0.6361], ["O", 0.734, 0.7701, 0.4594], ["N", 0.3075, 0.9875, 0.9542], ["O", 0.8387, 0.2486, 0.5284], ["O", 0.7282, 0.0967, 0.7478], ["O", 0.631, 0.6421, 0.4012], ["O", 0.254, 0.6117, 0.6575], ["P", 0.8448, 0.8129, 0.7565], ["O", 0.36, 0.464, 0.5775], ["Ca", 0.9009, 0.7658, 0.9016], ["P", 0.0707, 0.496, 0.9162], ["Ca", 0.3835, 0.1312, 0.7757], ["N", 0.3363, 0.8006, 0.8163], ["P", 0.9785, 0.988, 0.589], ["O", 0.7582, 0.4254, 0.9613], ["O", 0.1046, 0.4472, 0.9563], ["O", 0.4411, 0.9676, 0.5359], ["P", 0.6019, 0.341, 0.6362], ["O", 0.3619, 0.7875, 0.4847], ["Ca", 0.5133, 0.152, 0.552], ["P", 0.5729, 0.1379, 0.4533], ["P", 0.7765, 0.289, 0.9539], ["O", 0.9758, 0.4689, 0.7773], ["Ca", 0.2942, 0.6439, 0.5985], ["N", 0.8477, 0.9473, 0.969], ["O", 0.6969, 0.2102, 0.978], ["O", 0.2839, 0.7476, 0.7126], ["O", 0.7156, 0.1469, 0.5757], ["O", 0.9671, 0.7757, 0.8434], ["O", 0.9687, 0.3075, 0.8286], ["O", 0.0792, 0.2767, 0.7025], ["O", 0.1685, 0.6511, 0.9846], ["O", 0.4562, 0.4686, 0.9142], ["P", 0.3652, 0.3471, 0.5984], ["O", 0.0221, 0.9117, 0.5568], ["Ca", 0.1562, 0.1975, 0.6169], ["Ca", 0.427, 0.8196, 0.7491], ["O", 0.2025, 0.1333, 0.4254], ["Ca", 0.1088, 0.851, 0.7272], ["O", 0.0788, 0.2432, 0.473], ["P", 0.3989, 0.3674, 0.9354], ["P", 0.4113, 0.6822, 0.819], ["O", 0.8041, 0.0181, 0.5248], ["O", 0.4719, 0.9838, 0.9081], ["O", 0.0867, 0.727, 0.7837], ["O", 0.9763, 0.5938, 0.9201], ["Ca", 0.5544, 0.8491, 0.4861], ["N", 0.5208, 0.0105, 0.4438], ["O", 0.2626, 0.2141, 0.7334], ["O", 0.9379, 0.1173, 0.5723], ["Ca", 0.3756, 0.3598, 0.6985], ["O", 0.2318, 0.7175, 0.431], ["Ca", 0.6809, 0.624, 0.8214], ["O", 0.8282, 0.3055, 0.7742], ["O", 0.8966, 0.4049, 0.6939], ["O", 0.4721, 0.6593, 0.8568], ["O", 0.974, 0.017, 0.9139], ["O", 0.5375, 0.9755, 0.5984], ["Ca", 0.8195, 0.8282, 0.5498], ["P", 0.1201, 0.1222, 0.4613], ["O", 0.1792, 0.531, 0.8947], ["N", 0.9356, 0.8952, 0.7809], ["O", 0.0934, 0.1751, 0.7902], ["O", 0.0146, 0.0447, 0.4457], ["O", 0.0733, 0.0195, 0.6167], ["N", 0.8571, 0.3569, 0.4203], ["P", 0.6571, 0.9921, 0.7342], ["N", 0.0699, 0.0701, 0.9789], ["Ca", 0.9323, 0.116, 0.7573], ["Ca", 0.1685, 0.5361, 0.7775], ["O", 0.0153, 0.4513, 0.5349], ["O", 0.1039, 0.6293, 0.7114], ["P", 0.446, 0.9627, 0.949], ["O", 0.3973, 0.8048, 0.5803], ["Ca", 0.6964, 0.0382, 0.6328], ["O", 0.8166, 0.4614, 0.8271], ["O", 0.7694, 0.2767, 0.9117], ["O", 0.1823, 0.3654, 0.8163], ["P", 0.2554, 0.7107, 0.4747], ["P", 0.9822, 0.9693, 0.9539], ["O", 0.2698, 0.9438, 0.7666], ["Ca", 0.9202, 0.5809, 0.7245], ["O", 0.5326, 0.9906, 0.751], ["O", 0.2676, 0.5839, 0.4858], ["O", 0.72, 0.8776, 0.7533], ["O", 0.2278, 0.1404, 0.6698], ["O", 0.3125, 0.0238, 0.8302], ["O", 0.6036, 0.8249, 0.55], ["O", 0.5906, 0.1564, 0.4945], ["O", 0.4958, 0.2804, 0.9501], ["O", 0.8625, 0.9367, 0.6046], ["O", 0.9836, 0.2908, 0.6387], ["P", 0.4239, 0.3564, 0.4536], ["P", 0.4958, 0.8894, 0.5679], ["O", 0.3148, 0.3608, 0.4254], ["O", 0.3143, 0.2483, 0.5735], ["P", 0.5135, 0.354, 0.7882], ["O", 0.0945, 0.0607, 0.7207], ["O", 0.9004, 0.7925, 0.7178], ["O", 0.8118, 0.6935, 0.7733], ["O", 0.6978, 0.4003, 0.6144], ["O", 0.5011, 0.3061, 0.6035], ["O", 0.3215, 0.2951, 0.909], ["O", 0.2917, 0.5255, 0.7225], ["O", 0.6155, 0.6281, 0.9798], ["O", 0.6578, 0.9738, 0.6924], ["O", 0.5105, 0.6931, 0.7891], ["O", 0.5284, 0.0402, 0.9756], ["O", 0.1357, 0.6107, 0.562], ["O", 0.1457, 0.7705, 0.4916], ["O", 0.3832, 0.333, 0.4931], ["O", 0.4342, 0.2997, 0.818], ["Ca", 0.233, 0.4354, 0.5223], ["Ca", 0.7055, 0.2776, 0.7187], ["P", 0.2662, 0.9158, 0.8093], ["O", 0.6385, 0.2236, 0.654], ["P", 0.0252, 0.8188, 0.8083], ["P", 0.1697, 0.1632, 0.7071], ["O", 0.8794, 0.1877, 0.6939], ["O", 0.9355, 0.5555, 0.5908], ["O", 0.3362, 0.4125, 0.9715], ["O", 0.1845, 0.0556, 0.4913], ["Ca", 0.2326, 0.9089, 0.528], ["N", 0.5066, 0.4659, 0.4479], ["Ca", 0.322, 0.4438, 0.8599], ["O", 0.6899, 0.1628, 0.4312], ["O", 0.4837, 0.8262, 0.9588], ["P", 0.0063, 0.5756, 0.555]]}, "definitions": "The barrier for holes is the channel's valence edge less the insulator's, and that for electrons is the insulator's conduction edge less the channel's. By our own rule, the glass's valence edge passes over one filled level for every 20 anions, which in oxides usually puts it 0.2 to 0.7 eV under the highest, and with nitrogen can put it further. Its conduction edge passes over up to as many empty levels that are spread over fewer than ten atoms.", "run_times": ["r²SCAN and HSE06 on the channel's crystal in our DFT code (8 atoms): 44 s on 16 vCPUs (Intel Xeon).", "melt, quench and vibrations of the glass with PET-MAD, 6 runs (112 atoms): 1,315 to 1,462 s each on 4 vCPUs (Intel Xeon).", "r²SCAN relaxation of the glass in our DFT code, 6 runs (112 atoms): 296 to 621 s each on 16 vCPUs (AMD EPYC, Intel Xeon).", "levels of the glass in our DFT code, once with HSE06 and twice with dielectric-dependent PBE0, 6 runs (112 atoms): 212 to 486 s each on 16 vCPUs (AMD EPYC).", "melt and quench of the insulator on the channel with PET-MAD, 10 runs (242 atoms): 621 to 2,629 s each on 16 vCPUs (AMD EPYC, Intel Xeon).", "r²SCAN relaxation of the stack in our DFT code, 10 runs (242 atoms): 338 to 1,122 s each on 16 vCPUs (AMD EPYC, Intel Xeon)."]}